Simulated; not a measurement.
{"property": "capture of carriers at a defect's level", "host": "SiGe, ordered as zinc blende (the real alloy is random)", "formula": "SiGe", "space_group": "F-43m", "defect": "Sn on a site of Ge next to a vacancy of Si", "symbol": "Sn_Ge–v_Si", "level": "(-1/-2)", "series": ["Capture at the levels of Sn_Ge–v_Si in SiGe, ordered as zinc blende (the real alloy is random)", "Capture at the (-1/-2) level of Sn_Ge in SiGe, ordered as zinc blende (the real alloy is random), alone and with a neighbouring defect", "Capture at the (-1/-2) level of v_Si in SiGe, ordered as zinc blende (the real alloy is random), alone and with a neighbouring defect"], "method": "Every value is calculated by DFT, and not measured, in our plane-wave PAW DFT code. Each is under its method's name: the screened hybrid HSE06; DD-r²SCAN, which is r²SCAN with a share of 1/ε∞ = 0.081 of unscreened exact exchange; the middle-range hybrid HISS; or plain r²SCAN, whose gap is too narrow. The cell has 216 sites, on r²SCAN's lattice, with a shifted 2×2×2 k-mesh and smooth cutoffs centred on 360 eV (HSE06 and HISS) and 390 eV (DD-r²SCAN and r²SCAN). The defect's runs and the band edges take large frozen cores for Ge. Each charge's start came from a search of many sites, shapes and spins in r²SCAN and HSE06, on an earlier build. HSE06 relaxed those starts. To find two states that a downhill path joins, one charge's structure is then given the other charge and relaxed. Each method relaxed both states at those spins, and followed each along the line through the minima, with closed shells kept unpolarised. Lower electronic states were searched for at both minima's structures, and not at the other points. The points take a looser SCF tolerance than the default, which moved a test's energy by under 0.2 meV. Where the carrier leaves its orbital on the defect, the difference of the two curves is extended as a straight line. Levels have Kumagai and Oba's correction (Phys. Rev. B 89, 195205), and count from that method's own band edges. Cross-sections follow Alkauskas, Yan and Van de Walle (Phys. Rev. B 90, 075202), on each method's anharmonic curves. All take HSE06's electron–phonon coupling with the bands within 26 meV of the edge, uncorrected for the cell's charge, and a point charge's Sommerfeld factor at HSE06's harmonic mean mass. That analysis is by our own code. There is no spin–orbit coupling, dispersion term, vibrational entropy or narrowing of the gap by vibrations.", "lab_check": {"result": "This kind missed most of the marks that were set before it was compared with measurements. Only its levels passed. The figures are HSE06's, mostly for Si, Ge and GaN, and no gate oxide or silicon nitride was checked.", "levels": "Passed in HSE06 and DD-r²SCAN, and missed in the other two. 55 of 57 were found, and missed by 0.13 eV on average (10% of the gap), and by up to 0.67. DD-r²SCAN's missed by 0.13, HISS's by 0.18 and r²SCAN's by 0.28. Differences within a host missed by 0.14 eV, which is 90% of their mean size, though those over 0.2 eV had the right sign in 93% of pairs. The only three in oxides (Ga₂O₃ and ZnO) were all about 0.4 eV too shallow (34 to 71% of their depth). HSE06's gaps of GaN and AlN are 8% too narrow, and the other hybrids' 5 to 16% too wide. Oxides' gaps may be further off.", "relaxation_energies": "Missed. 20 were too large by 0.17 eV on average (53% of the measured mean), as an offset and not a factor, and the other hybrids' were larger still. In GaN about 0.07 eV of that comes from how the measured ones are defined. Changes within a host were good to 28%, and those over 0.1 eV had the right sign in 96% of pairs. Ten phonon energies were 37% too low, largely as they leave out the ions beyond the cell.", "light": "Missed. All 16 energies were too low, by 0.45 eV on average (17%; DD-r²SCAN's missed by 12% and HISS's by 11%) and by up to 1.3 in ZnO, though changes over 0.2 eV within a host all had the right sign. Ten widths in GaN were within 11% on average, but their order was unreliable.", "cross_sections": "Missed badly. 30 of 44 got a value. The 16 that release under three times their relaxation energy were off by a median factor of 10, and by up to 10⁵. The other 14 were off by a median factor of about 6,000, and by up to 10¹⁰ or more, nearly all too low, as were all 7 at attractive centres.", "barriers": "Missed. The cross-sections' own had a value for only 11, which missed by 0.02 eV on average, or as much as their size. Of the 16 classical barriers on the curves, 8 were under 0.1 eV, and the rest were 0.12 to 2.3 eV. So a high barrier or a small cross-section here doesn't show that the real capture is slow."}, "known_error": "A random sample, of 69 levels of 25 defects, was repeated in HSE06 in a cell about twice as large, at one k-point. In gaps over 2 eV the levels moved by 0.3% of the gap on average, the relaxation energies by 1.5% of their mean and the barriers by 5% of theirs. In narrower gaps those were 1.3%, 7% and 27%, the last mostly in a few cases. Cross-sections typically moved under twofold, but at worst by over 10⁵ (in Ge). By the later, fuller set of those repeats, about one in nine distances between the minima, and one in seven Huang–Rhys factors, moved by 10% or more. Searching 26 crossings in all coordinates changed their barriers by about 20% of their mean, and lowered 5 by over 0.1 eV. In a small cell, VASP's HSE06 repeated 172 sums of the two relaxation energies to 0.3% of their mean in the wider gaps, and to 0.5% in the narrower. In one more it ended in another electronic state, and was 55% higher. A barrier that rests on an extended curve is rough. Searching 61 defects again, with three times the random moves, found a lower state at 7 of their 183 stable charges (4%).", "definitions": "Q is the mass-weighted distance along the straight line from the higher charge's minimum (x = 0) to the lower's (x = 1). A charge's relaxation energy is its energy at the other's structure above its own minimum. Its phonon energy is from the cell's curvature along Q about that minimum, and its Huang–Rhys factor counts the phonons in its relaxation. A barrier on the curves is the least classical energy at which the two states meet, with the carrier at its band's edge. Tunnelling or a crossing off the line can make a real activation energy far lower, and a repulsive centre's field adds to it. Marcus's is (released − λ)²/4λ, for the mean relaxation energy λ, where the two are within twofold. A capture is inverted if it releases more than the final charge's relaxation energy. Light's energies are vertical ones, between the level and that band's edge. They're given where they lie in the gap and both charges keep the carrier on the defect, and don't show that it glows. A width is at half height, for a Gaussian. It takes one vibration along the line for all those in the cell, and so is narrower than they would give wherever soft and stiff ones both take part. A cross-section is for direct capture by many phonons alone, into one final structure, and is the coefficient over √(3kT/m), with the density-of-states mass. It leaves out capture through excited or hydrogen-like states, other vibrations, Auger capture and light, so a real one can be far larger. The carrier is taken to be in its band, though many oxides trap holes by themselves. A host's atom between the sites, with an empty site beside it, has sometimes just swung aside by about 1 Å, with its bonds whole. A small v is a vacancy.", "notes_with_values_in_HSE06_unless_they_name_another_method": ["Some of these results are doubtful; see the notes after them."], "band_gap_eV": {"HSE06": 1.09, "DD-r²SCAN": 1.1, "HISS": 1.35, "r²SCAN": 0.77}, "level_above_valence_band_eV": {"HSE06": 0.64, "DD-r²SCAN": 0.64, "HISS": 0.86, "r²SCAN": 0.52}, "distance_between_the_minima_u½Å": {"HSE06": 1.41, "DD-r²SCAN": 1.37, "HISS": 3.71, "r²SCAN": 0.79}, "longest_move_of_an_atom_Å": {"HSE06": 0.07, "DD-r²SCAN": 0.07, "HISS": 0.24, "r²SCAN": 0.04}, "states": [{"charge": -1, "net_spin_μB": 1, "structure_in_HSE06": "One Sn lies 0.96 Å from a 4-fold site of Ge, with 3 Si at 2.73 to 2.74 Å and 3 Ge at 2.93 to 3.02 Å. A 4-fold site of Si is empty, 1.45 Å from the Sn.", "relaxation_energy_eV": {"HSE06": 0.05, "DD-r²SCAN": 0.04, "HISS": 0.12, "r²SCAN": 0.03}, "phonon_energy_meV": {"HSE06": 14, "DD-r²SCAN": 14, "HISS": 10, "r²SCAN": 19}, "Huang_Rhys_factor": {"HSE06": 3.2, "DD-r²SCAN": 3.1, "HISS": 12.0, "r²SCAN": 1.4}}, {"charge": -2, "net_spin_μB": 0, "structure_in_HSE06": "One Sn lies between the sites, with 3 Si at 2.74 Å and 3 Ge at 2.91 Å. A 4-fold site of Si is empty, 1.39 Å from the Sn. A 4-fold site of Ge is empty, 1.01 Å from the Sn. The two empty sites are 2.40 Å apart.", "relaxation_energy_eV": {"HSE06": 0.07, "DD-r²SCAN": 0.07, "HISS": 0.28, "r²SCAN": 0.03}, "phonon_energy_meV": {"HSE06": 17, "DD-r²SCAN": 18, "HISS": 15, "r²SCAN": 21}, "Huang_Rhys_factor": {"HSE06": 4.0, "DD-r²SCAN": 3.8, "HISS": 18.0, "r²SCAN": 1.5}}], "electron_capture": {"reaction": "Sn_Ge–v_Si(-1) + e⁻ → Sn_Ge–v_Si(-2)", "centre": "repulsive", "energy_released_eV": {"HSE06": 0.45, "DD-r²SCAN": 0.46, "HISS": 0.49, "r²SCAN": 0.26}, "barrier_rests_on_an_extended_curve_in": "HISS", "barrier_on_the_curves_eV": {"HSE06": 0.28, "DD-r²SCAN": 0.29, "HISS": 0.03, "r²SCAN": 0.27}, "Marcus's_barrier_eV": {"HSE06": 0.67, "DD-r²SCAN": 0.73, "r²SCAN": 0.44}, "emitted_light_eV": {"HSE06": 0.38, "DD-r²SCAN": 0.39, "HISS": 0.21, "r²SCAN": 0.23}, "its_width_at_0_K_eV": {"HSE06": 0.09, "DD-r²SCAN": 0.09, "HISS": 0.14, "r²SCAN": 0.06}, "absorbed_light_that_frees_the_carrier_eV": {"HSE06": 0.49, "DD-r²SCAN": 0.5, "HISS": 0.61, "r²SCAN": 0.28}, "doubts_on_the_cross_section": "In HSE06 the capture releases over three times its relaxation energy, where one vibration gives far too little, and other routes usually take over.", "direct_multiphonon_cross_section_at_300_K_cm²": {"HSE06": 1.7e-20, "DD-r²SCAN": 1.2e-20, "HISS": 5.8e-17, "r²SCAN": 4.4e-20}, "its_range_among_the_hybrids_in_decades": 3.7, "in_HSE06": {"coupling_eV_per_u½Å": 0.0052, "coupling_taken_at": "Sn_Ge–v_Si(-2)", "Sommerfeld_factor_at_300_K": 0.045, "coefficient_at_300_K_cm³_per_s": 3.5e-13, "cross_section_cm²": {"150 K": 2.5e-23, "450 K": 3.4e-19}, "its_activation_energy_near_300_K_eV": 0.22}}, "hole_capture": {"reaction": "Sn_Ge–v_Si(-2) + h⁺ → Sn_Ge–v_Si(-1)", "centre": "attractive", "energy_released_eV": {"HSE06": 0.64, "DD-r²SCAN": 0.64, "HISS": 0.86, "r²SCAN": 0.52}, "barrier_rests_on_an_extended_curve_in": "r²SCAN", "barrier_on_the_curves_eV": {"HSE06": "not found, as the level stops moving", "DD-r²SCAN": "not found, as the level stops moving", "HISS": "not found, as too few points count", "r²SCAN": "over 2.5"}, "Marcus's_barrier_eV": {"HSE06": 1.49, "DD-r²SCAN": 1.56, "r²SCAN": 2.02}, "emitted_light_eV": {"HSE06": 0.6, "DD-r²SCAN": 0.6, "HISS": 0.74, "r²SCAN": 0.49}, "its_width_at_0_K_eV": {"HSE06": 0.05, "DD-r²SCAN": 0.05, "r²SCAN": 0.05}, "absorbed_light_that_frees_the_carrier_eV": {"HSE06": 0.71, "DD-r²SCAN": 0.71, "HISS": 1.14, "r²SCAN": 0.55}, "doubts_on_the_cross_section": "An attractive centre often captures much faster through its hydrogen-like states.", "direct_multiphonon_cross_section_at_300_K_cm²": {"r²SCAN": "under 1e-24"}, "in_HSE06": {"coupling_eV_per_u½Å": 0.027, "coupling_taken_at": "Sn_Ge–v_Si(-1)", "Sommerfeld_factor_at_300_K": 11.0}}, "agreement_between_methods": {"the_level_lies": {"in the gap's upper half": "HSE06, DD-r²SCAN, HISS and r²SCAN"}, "the_electron's_capture_is": {"inverted": "HSE06, DD-r²SCAN, HISS and r²SCAN"}, "the_hole's_capture_is": {"inverted": "HSE06, DD-r²SCAN, HISS and r²SCAN"}, "range_of_λ_among_the_hybrids_as_percent_of_its_mean": 138}, "atoms_in_HSE06": {"orbital_that_takes_the_carrier": "By Löwdin's projections at x = 0.5 and one k-point, which can make like atoms differ, it has 21% on Ge3 (mostly p), 10% on Si1 (mostly p) and 7% on Ge1 (mostly p), and 18% on the half of the atoms that is furthest from the defect.", "bonds_and_near_distances_that_change_most_Å_from_-1_to_-2": ["Ge3–Sn1 3.021 → 2.914", "Ge2–Sn1 3.016 → 2.914", "Ge1–Ge3 3.766 → 3.720", "Ge1–Ge2 3.765 → 3.720", "Ge3–Ge2 3.741 → 3.720", "Ge1–Sn1 2.933 → 2.914", "Si5–Ge5 2.404 → 2.388", "Ge4–Si4 2.404 → 2.388", "Ge2–Si4 2.410 → 2.398"], "shortest_distances_between_a_vacancy's_neighbours_Å": ["Ge–Sn 2.93 → 2.91 (3.92 in the perfect crystal)", "Ge–Sn 3.02 → 2.91 (3.92 in the perfect crystal)", "Ge–Sn 3.02 → 2.91 (3.92 in the perfect crystal)", "Ge–Ge 3.74 → 3.72 (3.92 in the perfect crystal)", "Ge–Ge 3.77 → 3.72 (3.92 in the perfect crystal)", "Ge–Ge 3.77 → 3.72 (3.92 in the perfect crystal)"], "columns": "atom | place at x = 0, in Å from the defect's middle | move to x = 1, in Å | moments at x = 0 and 1, in μB", "nearest_atoms": ["Sn1 | -0.41 -0.43 -0.41 | 0.02 0.05 0.02 | 0.03 0.00", "Ge1 | 1.62 -1.00 1.62 | 0.00 0.01 0.00 | -0.01 0.00", "Ge2 | -1.00 1.70 1.64 | 0.00 -0.06 -0.02 | 0.16 0.00", "Ge3 | 1.64 1.70 -1.00 | -0.02 -0.06 0.00 | 0.17 0.00", "Si1 | -2.24 -2.25 0.49 | 0.02 0.04 -0.01 | 0.07 0.00", "Si2 | 0.49 -2.25 -2.24 | -0.01 0.04 0.02 | 0.07 0.00", "Si3 | -2.23 0.50 -2.23 | 0.01 0.00 0.01 | -0.01 0.00", "Si4 | -2.36 0.44 3.18 | -0.02 0.02 0.01 | 0.03 0.00", "Si5 | 3.18 0.44 -2.36 | 0.01 0.02 -0.02 | 0.03 0.00", "Ge4 | -3.75 1.82 4.58 | -0.01 0.00 0.02 | 0.02 0.00", "Ge5 | 4.58 1.82 -3.75 | 0.02 0.00 -0.01 | 0.02 0.00"]}, "curves_in_HSE06": {"columns": "x | Q in u½Å | the cell's energy in eV above its own minimum, of Sn_Ge–v_Si(-1) | of Sn_Ge–v_Si(-2). Brackets mark a point that the curve leaves out, as one charge's electrons are changing their state there or before it, and a dash one that wasn't obtained.", "points": ["-7.55 | -10.64 | 2.580 | –", "-5.47 | -7.71 | 1.389 | (2.197)", "-3.56 | -5.01 | 0.596 | 1.236", "-1.74 | -2.46 | 0.144 | 0.482", "0.00 | 0.00 | 0.000 | 0.069", "0.25 | 0.35 | 0.003 | 0.040", "0.50 | 0.70 | 0.011 | 0.018", "0.75 | 1.06 | 0.025 | 0.005", "1.00 | 1.41 | 0.045 | 0.000", "2.40 | 3.38 | 0.272 | 0.153", "3.74 | 5.27 | 0.794 | 0.628", "4.99 | 7.03 | 1.631 | 1.428", "6.22 | 8.77 | (2.867) | 2.630"]}, "host_crystal": {"primitive_cell_Å": ["2.7734 -2.7734 0.0000", "-2.7734 0.0000 -2.7734", "2.7734 2.7734 0.0000"], "supercell_matrix": [[3, 6, 3], [3, 0, 3], [3, 0, -3]], "nearest_image_Å": 16.6, "means_over_directions_in_HSE06": {"optical_permittivity": 12.37, "static_permittivity": 12.4}, "masses_of_one_band_and_valley_in_HSE06": {"electron": {"density_of_states": 0.33, "harmonic_mean": 0.26}, "hole": {"density_of_states": 0.46, "harmonic_mean": 0.16}}}, "notes_on_the_results": {"notes_with_values_in_HSE06_unless_they_name_another_method": ["In Sn_Ge–v_Si(-2), Sn has left its site.", "In HSE06 and DD-r²SCAN the level stops moving along the line before it reaches the valence band. An excited state, which an extended curve may follow, or other motions could still take it there, so this doesn't show that holes are captured slowly.", "In HISS the curves leave out one or more points at or between the minima, from where the energy or slope breaks from their trend, so barriers beyond that are less sure."]}, "run_times": ["HSE06 relaxation and search for lower electronic states in our DFT code, 3 runs (215 atoms): 41 to 64 s each on one H100.", "HSE06 in our DFT code: both charges' relaxations, the points of both curves, and the searches for lower electronic states (215 atoms): 463 s on one H100.", "HSE06 relaxation of the perfect supercell, and band edges in the primitive cell, in our DFT code (216 atoms): 20 s on one H200.", "HSE06 electron–phonon couplings with the band edges in our DFT code (215 atoms): 322 s on one H100.", "DD-r²SCAN in our DFT code: both charges' relaxations, the points of both curves, and the searches for lower electronic states (215 atoms): 646 s on one H100.", "DD-r²SCAN relaxation of the perfect supercell, and band edges in the primitive cell, in our DFT code (216 atoms): 28 s on one H200.", "HISS in our DFT code: both charges' relaxations, the points of both curves, and the searches for lower electronic states (215 atoms): 438 s on one H100.", "HISS relaxation of the perfect supercell, and band edges in the primitive cell, in our DFT code (216 atoms): 24 s on one H200.", "r²SCAN in our DFT code: both charges' relaxations, the points of both curves, and the searches for lower electronic states (215 atoms): 4,228 s on 32 vCPUs (AMD EPYC 9755).", "r²SCAN relaxation of the perfect supercell, and band edges in the primitive cell, in our DFT code (216 atoms): 45 s on 32 vCPUs (AMD EPYC)."]}